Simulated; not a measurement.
{"formula": "Gd5Si3", "space_group": "P6_3/mcm", "property": "an error bar on a formation energy", "method": {"name": "BEEF-vdW's ensemble, starting from the crystal as relaxed in r²SCAN", "program": "VASP 6.6.1", "settings": {"compare": "elements"}, "run_in": "BEEF-vdW", "as_run": ["Energies in BEEF-vdW, by VASP. Each spread is one standard deviation over its ensemble of functionals, with the structures and densities held.", "The crystal was relaxed again in BEEF-vdW, from its ground state's magnetic order, and its volume grew by 0.7%."], "by_quantity": ["formation energy: BEEF-vdW, with its ensemble's spread"], "in_general": "The crystal, its elements and competing phases are relaxed in BEEF-vdW, which has an ensemble of variants (Wellendorff et al., 2012). All variants are GGAs with the same dispersion, so their spread misses shared errors. Of our 124 nonmagnetic compounds, 65% had a measured enthalpy within one spread. BEEF-vdW's formation enthalpies averaged 0.18 eV per atom too shallow for insulators, 0.12 for carbides, nitrides and borides, and about right for intermetallics. VASP gives the energies, their parts, forces and stresses, and ASE makes the ensemble's members from the parts. Our own scripts step the structures to their minima, take differences between phases, and work out the members' spread and shares."}, "notes": ["Energies in BEEF-vdW, by VASP. Each spread is one standard deviation over its ensemble of functionals, with the structures and densities held.", "It wasn't set against any competing phase.", "All the ensemble's functionals are GGAs, so its spread leaves out what a U or exact exchange would do to d or f electrons with moments. Our 124 test compounds had no moments."], "values": {"formation_energy_in_BEEF-vdW_in_eV_per_atom": -0.648, "spread_of_the_formation_energy_over_BEEF-vdW's_ensemble_in_eV_per_atom": 0.102}, "structure": {"cell": {"a": 8.615, "c": 6.364}, "sites": [["Gd", "4d", "1/3", "2/3", 0], ["Gd", "6g", 0.2614, 0, 0.25], ["Si", "6g", 0.6162, 0, 0.25]], "relaxed_in": "r²SCAN", "starting_structure": "a measured one from the Crystallography Open Database"}, "notes_on_the_results": {"notes": ["The crystal was relaxed again in BEEF-vdW, from its ground state's magnetic order, and its volume grew by 0.7%.", "Formation energy: −0.648 eV per atom, with a spread of 0.102, from hcp Gd (space group P6_3/mmc, antiferromagnetic in BEEF-vdW, unlike the real metal) and Si (space group Fd-3m)."], "on_the_method": {"uncertainty_of_the_calculation": {"formation energy": "0.1 eV per atom"}}}, "run_times": {"this_calculation": ["VASP, BEEF-vdW single point, 2 runs (16 atoms, spin-polarised): 3.2 min (3×3×3 k-mesh, light settings) and 10 min (175 k-points) on 32 vCPUs.", "The learned potential PET-OMat, finite-difference Hessian to precondition DFT's relaxation (16 atoms): 9 s on 4 vCPUs (AMD EPYC).", "VASP, BEEF-vdW relaxation (16 atoms, 80 k-points, spin-polarised, 4 steps): 49 min on 32 vCPUs (AMD EPYC).", "VASP, BEEF-vdW single point with its error ensemble (16 atoms, 175 k-points, spin-polarised): 8.8 min on 32 vCPUs (Intel Xeon).", "VASP, BEEF-vdW single point with its error ensemble, 2 runs (2 atoms): 25 s (8×8×8 k-mesh) and 2.9 min (2,025 k-points, spin-polarised) on 16 vCPUs (AMD EPYC).", "Together these used 39 vCPU-hours."]}}